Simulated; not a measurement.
{"formula": "NaRhSi2O6", "space_group": "C2/c", "property": "effective masses", "method": {"name": "r²SCAN without spin–orbit coupling or phonons, as the bare bands' conductivity masses, averaged over each edge's carriers at 300 K", "program": "The DFT code and BoltzTraP2 26.3.1"}, "notes": ["A carrier's mass is the harmonic mean over directions.", "The distance to the next band is the least at one k-point, among the states within 0.1 eV of the edge.", "Coordinates of k are in the reciprocal axes of the conventional cell.", "The remaining notes are on the crystal's structure and ground state.", "In our tests on compounds of Rh, Ir, Pd, Pt or Au with oxygen or a halogen, the gap in r²SCAN was typically 30 to 50% narrower than HSE06's, which may itself be too wide."], "caution": "Some of these results are doubtful; see the notes after them.", "structure": {"cell": {"a": 9.668, "b": 8.785, "c": 5.313, "beta": 107.99}, "sites": [["Na", "4e", 0, 0.2027, 0.25], ["Rh", "4e", 0, 0.59, 0.25], ["Si", "8f", 0.2046, 0.0906, 0.7612], ["O", "8f", 0.1166, 0.417, 0.1438], ["O", "8f", 0.1398, 0.2565, 0.6814], ["O", "8f", 0.1467, 0.0134, 0.9904]], "relaxed_in": "r²SCAN", "starting_structure": "a calculated one from the Open Quantum Materials Database"}, "values": {"electron_mass_mₑ": 2.0, "electron_masses_by_direction_mₑ": {"at 8° from a": 1.3, "along b": 1.9, "at 8° from the normal to the ab plane": 5.0}, "electron_density_of_states_mass_mₑ": 3.3, "effective_density_of_conduction_states_at_300_K_per_cm3": 1.5e+20, "conduction_bottom_at": "near k = (0.02, 0.01, −0.39)", "distance_to_the_next_conduction_band_eV": 0.0, "hole_mass_mₑ": 7.2, "hole_masses_by_direction_mₑ": {"at 9° from the normal to the bc plane": 6.3, "along b": 7.7, "at 9° from c": 7.9}, "hole_density_of_states_mass_mₑ": 14, "effective_density_of_valence_states_at_300_K_per_cm3": 1.3e+21, "valence_top_at": "near k = (0.04, 0.22, −0.32)", "distance_to_the_next_valence_band_eV": 0.0}, "ground_state": {"method": "r²SCAN", "program": "dft", "energy_above_hull_meV_per_atom": 11, "magnetic_order": "none"}, "notes_on_the_results": {"notes": ["The valence band comes within 0.02 eV of its top at a point near k = (0.02, 0.01, −0.39) too.", "The gap of these bands, 2.11 eV, is well under HSE06's with spin–orbit coupling, 3.78, but HSE06 can overstate the gaps of such compounds, so either may be the nearer."], "on_the_method": {"known_error": "We have no test on bands as narrow as its holes', whose masses depend strongly on the functional, and whose real carriers often hop as small polarons."}}, "run_times": {"this_property": ["r²SCAN single point with band energies, 5 runs (20 atoms, 45 k-points): from 7 s (bands at 84 k-points) to 20 s (bands at 320 k-points) on 16 vCPUs (Intel Xeon), summing to 80 s.", "r²SCAN single point with band energies (20 atoms, 45 k-points, bands at 2 k-points): 14 s on 4 vCPUs (Intel Xeon).", "BoltzTraP2, band interpolation and Boltzmann transport (20 atoms, 9 bands, 597 irreducible k-points): 14 s on 4 vCPUs (Intel Xeon).", "Together these used 23 vCPU-minutes."]}}